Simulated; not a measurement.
{"formula": "PbF2", "space_group": "Pnma", "property": "Seebeck coefficient against doping and temperature", "of": {"carriers": "holes"}, "method": {"name": "Boltzmann equation at a constant relaxation time, on HSE06's bands with spin–orbit coupling, as our own script fitted them to its levels and r²SCAN's", "program": "The DFT code and BoltzTraP2 26.3.1", "known_error": "In our only tests with gaps over 1 eV in r²SCAN, on three oxides and TiCoSb, whose gaps reach 2.2 eV, it fell short of all 14 measured coefficients, typically by a third."}, "notes": ["BoltzTraP2 interpolated the bands from 222 k-points that symmetry leaves distinct, and misses further points near the edges by about 4 meV.", "Each mass is that of one parabolic band with as many holes and the same conductivity or Seebeck coefficient.", "The values without an axis are for grains of all orientations side by side.", "While one sign of carrier conducts, the coefficient depends on how the relaxation time changes with energy, and not on its length. The second set of values has scattering in proportion to the density of states, which in doped crystals missed measurements by more, nearly always falling short, and sometimes had the wrong sign.", "Doping only moves the Fermi level in the static crystal's bands, which is crude at 10²¹ per cm³. Phonon drag and polarons are left out, and whether the crystal can be so doped or so heated isn't calculated.", "The remaining notes are on the crystal's structure and ground state.", "Without spin–orbit coupling, the gap in r²SCAN of a halide of Tl or Pb is typically about 10% too narrow.", "With spin–orbit coupling a gap in r²SCAN is usually too narrow, so it needn't be nearer the real one than the gap without."], "caution": "Some of these results are doubtful; see the notes after them.", "values": {"net_doping_per_cm3": [1e+18, 1e+19, 1e+20, 1e+21], "seebeck_coefficient_microvolt_per_K": {"300 K": [623, 425, 237, 99], "600 K": [742, 544, 349, 174], "900 K": [804, 606, 409, 221]}, "seebeck_coefficient_with_scattering_by_density_of_states_microvolt_per_K": {"300 K": [546, 349, 165, 29], "600 K": [654, 456, 262, 94], "900 K": [724, 525, 329, 150]}, "seebeck_coefficient_by_axis_microvolt_per_K": {"a": {"300 K": [629, 432, 244, 109], "600 K": [758, 560, 365, 192], "900 K": [819, 620, 423, 233]}, "b": {"300 K": [615, 418, 231, 89], "600 K": [728, 530, 335, 159], "900 K": [791, 593, 396, 209]}, "c": {"300 K": [626, 428, 239, 99], "600 K": [740, 542, 346, 171], "900 K": [801, 603, 406, 217]}}, "conductivity_over_relaxation_time_1e18_per_ohm_m_s": {"300 K": [0.015, 0.15, 1.5, 12], "600 K": [0.012, 0.12, 1.2, 11], "900 K": [0.0099, 0.099, 0.98, 9.1]}, "conductivity_over_relaxation_time_by_axis_1e18_per_ohm_m_s": {"a": {"300 K": [0.014, 0.14, 1.4, 12], "600 K": [0.012, 0.12, 1.2, 11], "900 K": [0.011, 0.11, 1.1, 10]}, "b": {"300 K": [0.018, 0.18, 1.7, 13], "600 K": [0.013, 0.13, 1.2, 10], "900 K": [0.0097, 0.097, 0.96, 8.6]}, "c": {"300 K": [0.015, 0.15, 1.4, 12], "600 K": [0.011, 0.11, 1.1, 9.9], "900 K": [0.0093, 0.093, 0.92, 8.5]}}, "fermi_level_below_the_valence_band_top_eV": {"300 K": [-0.12, -0.06, 0.01, 0.11], "600 K": [-0.31, -0.19, -0.07, 0.07], "900 K": [-0.53, -0.35, -0.17, 0.02]}, "conductivity_mass_in_electron_masses": {"300 K": [1.8, 1.8, 1.9, 2.3], "600 K": [2.3, 2.3, 2.4, 2.7], "900 K": [2.8, 2.8, 2.9, 3.1]}, "seebeck_mass_in_electron_masses": {"300 K": [2.7, 2.7, 2.8, 3.5], "600 K": [3.4, 3.4, 3.5, 3.8], "900 K": [3.7, 3.7, 3.7, 3.8]}, "highest_power_factor_over_relaxation_time_1e10_W_per_m_K2_s": {"300 K": 12, "600 K": 32, "900 K": 45}, "doping_at_that_power_factor_per_cm3": {"300 K": 9e+20, "600 K": 1e+21, "900 K": 1e+21}, "seebeck_coefficient_at_that_power_factor_microvolt_per_K": {"300 K": 102, "600 K": 174, "900 K": 221}, "gap_of_these_bands_eV": 5.2}, "structure": {"cell": {"a": 6.419, "b": 3.884, "c": 7.683}, "sites": [["Pb", "4c", 0.2445, 0.25, 0.1043], ["F", "4c", 0.0271, 0.25, 0.8482], ["F", "4c", 0.1406, 0.25, 0.4362]], "relaxed_in": "r²SCAN", "starting_structure": "a measured one from the Crystallography Open Database"}, "ground_state": {"method": "r²SCAN", "program": "dft", "energy_above_hull_meV_per_atom": 0, "magnetic_order": "none"}, "notes_on_the_results": {"notes": ["The bands are r²SCAN's, corrected by a fit to HSE06's own levels at 42 k-points. Near the edges the fit misses a point that is left out of it by about 2 meV, on average.", "The bands have a gap of 5.20 eV, against a gap of 4.40 eV in r²SCAN with spin–orbit coupling.", "Within 0.3 eV of their top, the valence bands have maxima at a point near k = (0, 0.36, 0) (2 valleys) and at the zone-boundary point k = (0, 0, 0.5) (one valley, 0.18 eV lower). Here k is in the reciprocal axes of the conventional cell. Valleys with a barrier of under 15 meV between them count as one.", "The highest power factor is sought among the dopings of 10¹⁷ to 10²¹ per cm³ that give the coefficient the carriers' own sign, and leave the Fermi level within 0.5 eV of the gap. At 600 and 900 K it is still rising at one of those limits."]}, "run_times": {"this_property": ["r²SCAN+SOC single point with band energies, 6 runs (12 atoms, 54 k-points): from 9 s (bands at 16 k-points) to 51 s (bands at 83 k-points) on 16 vCPUs (Intel Xeon), summing to 2.3 min.", "Gaussian-process model of a hybrid's correction to the bands, 3 runs: 1 s each on 4 vCPUs (Intel Xeon), summing to 3 s.", "HSE06+SOC single point with band energies, 3 runs (12 atoms, 45 k-points, light settings): from 82 s (bands at 9 k-points) to 2.4 min (bands at 12 k-points) on 16 vCPUs (Intel Xeon), summing to 5.7 min.", "BoltzTraP2, band interpolation and Boltzmann transport (12 atoms, 8 bands, 222 irreducible k-points): 4 s on 4 vCPUs (Intel Xeon).", "BoltzTraP2, band interpolation and search for valleys (12 atoms, 8 bands, 222 irreducible k-points): 2 s on 4 vCPUs (Intel Xeon).", "Together these used 2.1 vCPU-hours."]}}